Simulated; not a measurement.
{"formula": "MgSiO3", "space_group": "P2_1/c", "property": "point defect", "of": {"defect": "Mg on Si's site", "site": ["Si", "4e", 0.0536, 0.1629, 0.825]}, "method": {"name": "r²SCAN supercell at one k-point, searched from several starting structures in PBEsol, corrected for its size, and set against HSE06's band edges, with the energies of the states that are stable or nearly so from a larger supercell of 160 atoms", "program": "VASP 6.6.1, with our DFT code for the band edges and the permittivity, and pydefect 0.10.1 for the correction", "known_error": "This sort of defect wasn't checked systematically, but donors' levels deeper than 0.1 eV were 0.4 eV from measured ones on average, and anion vacancies' 0.6 eV; formation energies were 0.5 eV off for Schottky and Frenkel pairs, nearly all in halides, and a like calculation of neutral oxygen vacancies was 0.8 eV off; those tests had no larger supercell."}, "notes": ["The remaining notes are on the crystal's structure and ground state.", "The gap in r²SCAN is typically 20 to 30% too narrow, by our tests."], "caution": "Some of these results are doubtful; see the notes after them.", "structure": {"cell": {"a": 9.375, "b": 8.81, "c": 5.166, "beta": 103.28}, "sites": [["Mg", "4e", 0.2441, 0.0127, 0.4573], ["Mg", "4e", 0.2489, 0.6536, 0.4652], ["Si", "4e", 0.0536, 0.1629, 0.825], ["Si", "4e", 0.4567, 0.159, 0.2527], ["O", "4e", 0.1057, 0.193, 0.1543], ["O", "4e", 0.1239, 0.6604, 0.7474], ["O", "4e", 0.1344, 0.0176, 0.7447], ["O", "4e", 0.3665, 0.6604, 0.1797], ["O", "4e", 0.3769, 0.5009, 0.6979], ["O", "4e", 0.3938, 0.2185, 0.5115]], "relaxed_in": "r²SCAN", "starting_structure": "a measured one from the Crystallography Open Database"}, "values": {"host_band_gap_eV": 6.72, "stable_charges": null, "transition_levels": [{"charges": "+2/+1", "above_valence_band_eV": 0.33, "below_conduction_band_eV": 6.39}, {"charges": "+1/0", "above_valence_band_eV": null, "below_conduction_band_eV": null}, {"charges": "0/-1", "above_valence_band_eV": null, "below_conduction_band_eV": null}, {"charges": "-1/-2", "above_valence_band_eV": 2.94, "below_conduction_band_eV": 3.78}], "formation_energy_with_fermi_level_at_valence_band_top_eV": {"+2": 2.77, "+1": 3.11, "0": null, "-1": 5.82, "-2": 8.76}, "formation_energy_with_fermi_level_in_mid_gap_eV": 2.04, "growth_for_these_energies": {"favours_the_defect": "most", "chemical_potentials_from_elements_at_0_K_eV": {"Mg": -5.11, "Si": -6.93}, "in_equilibrium_with": ["O₂ gas at 1000 K and 1 bar", "solid Mg₂SiO₄ from the Materials Project"]}, "opposite_growth": {"chemical_potentials_from_elements_at_0_K_eV": {"Mg": -1.75, "Si": 0.0}, "in_equilibrium_with": ["elemental Si", "solid SiO₂ from the Materials Project"], "adds_to_formation_energy_eV": 3.57}, "unpaired_electrons": {"+2": 2, "+1": 1, "0": 0, "-1": 1, "-2": 0}, "capture_of_a_carrier": {"charge_before": -1, "captures": "electron", "zero_phonon_line_eV": 3.78, "relaxation_energy_eV": 1.25, "mean_phonon_energy_meV": 70, "huang_rhys_factor": 18.0, "classical_barrier_to_nonradiative_capture_eV": 1.28, "emission_peak_if_radiative_eV": 2.53, "emission_width_at_300_K_eV": 0.74}}, "ground_state": {"method": "r²SCAN", "program": "our DFT code", "energy_above_hull_meV_per_atom": 0, "magnetic_order": "none"}, "notes_on_the_results": {"notes": ["Charges from +2 to −2 were calculated, in a supercell of 80 atoms whose images lie 9.6 Å apart. There, at one mean-value k-point, away from Γ, VASP relaxed 76 defect structures with PBEsol, and then, with r²SCAN, the best at each charge that the defect held. A relaxation stops, often at its first step in the second functional, once it is predicted to gain under 4 meV more in the first or 8 meV in the second, and that gain is counted. One that runs out of steps may have up to 50 meV left. The size correction (after Kumagai and Oba) uses a static permittivity of 6.0 to 7.5 by axis. Each of two sites of Si had its own search through the charges. The numbers here are for the site Si1, on which the defect costs least in r²SCAN, to within 0.05 eV, at a charge of +1.", "Aligned by the mean electrostatic potential, HSE06's valence-band top lies 0.88 eV below r²SCAN's, and its conduction-band bottom 0.22 eV above r²SCAN's, whose gap is 5.63 eV with the supercell's settings. Unless it is said below, a deep level stays put while those edges move, so its depth changes by that edge's shift.", "With r²SCAN, VASP also relaxed the states that are stable or nearly so in a larger supercell, of 160 atoms whose images lie 12.3 Å apart, and corrected them likewise. That changed their energies by −0.03 eV at +2, −0.03 eV at +1, −0.04 eV at 0, +0.03 eV at −1 and +0.03 eV at −2. The results include those changes, while the structures, the relaxation that follows a capture and any other state's energy are the first cell's. Counting from the valence-band top, the first cell alone gave (+2/+1) at 0.33 eV; (+1/−1) at 1.33 eV; (−1/−2) at 2.95 eV. Not all of that is settled.", "At a charge of −2, it has 4 O at 1.84 to 1.96 Å, where Si had 4 O at 1.59 to 1.68 Å. At a charge of −1, with one unpaired electron and 79% of the atoms' spin on one O, it has 4 O at 1.85 to 1.92 Å, where Si had 4 O at 1.59 to 1.68 Å. At a charge of +1, with one unpaired electron and 63% of the atoms' spin on one O, it has 6 O at 1.88 to 2.24 Å, where Si had 4 O at 1.59 to 1.68 Å, and lies 1.2 Å off the site, and one O atom has moved 1.3 Å off its site, and two O have formed a bond of 1.39 Å. At a charge of +2, with two unpaired electrons and 58% of the atoms' spin on two O, it has 6 O at 1.88 to 2.21 Å, where Si had 4 O at 1.59 to 1.68 Å, and lies 1.4 Å off the site, and one O atom has moved 1.4 Å off its site, and two O have formed a bond of 1.33 Å.", "At a charge of −1 the defect can capture an electron from the conduction-band bottom, which frees 3.78 eV. The atoms then move, by 1.8 amu^½ Å in mass-weighted distance, and give 1.25 eV to phonons, so the emission peaks at 2.53 eV. Of that relaxation, 0.45 eV is the correction for the cell's size, mostly for the ions' polarisation beyond it. The motion and its forces are only those within the cell. By the forces that set off that motion, the phonons' mean energy is 70 meV, and so the Huang–Rhys factor is 18. That makes the band 0.69 eV wide at half its height in the cold, and 0.74 eV at 300 K. The two states' parabolas cross 1.3 eV up, which is the classical barrier to capture without light. Any error in HSE06's gap passes into these energies. Stiff modes rule the phonons' mean energy, so the Huang–Rhys factor is a lower bound. The electron is taken from its band's edge, though by this method it first traps itself in this crystal, by 0.41 eV, which would lower the zero-phonon line by as much. In our tests in GaN, this method's emission peaks were 0.15 to 0.9 eV too low.", "At a charge of +2 at least one starting structure didn't settle, or rearranged the whole cell, and is left out.", "The levels on the other site are only for information, and are from r²SCAN's energies in the first supercell, counted from HSE06's valence-band top. On Si2 it costs 1.07 eV more in mid-gap, and has (+2/+1) at 1.21 eV; (+1/−1) at 1.56 eV; (−1/−2) at 3.33 eV.", "The closed shell at a charge of 0 came out unstable beside a stable open one, from whose structure it wasn't started. So a lower form or spin of it may have been missed, and its energy and levels aren't settled.", "These numbers aren't settled, and are only for information. The charges that came out stable are +2, +1, −1 and −2. With the Fermi level at the valence-band top, the formation energy came out at 4.71 eV at a charge of 0. Counted from the valence-band top, the runs put the level (+1/−1) at 1.36 eV.", "O₂ is taken as no richer than at 1000 K and 1 bar, and all else is at 0 K. With the Fermi level less than 2.34 eV below the conduction-band bottom its energy is below zero, so it would form until it had pushed the Fermi level back.", "The level (+2/+1) lies inside r²SCAN's own valence band, and would leave the gap if it moved with that edge to HSE06's. By this method, the last hole at a charge of +2 is bound hardly more deeply, if at all, than one that traps itself in the perfect crystal, which gains 1.08 eV with its self-interaction avoided. So it may belong or pass to the host, and that charge may not be stable. Its structure at a charge of 0 isn't described here, and may differ by bonds that are broken or made. Each charge's spin was chosen at a k-point that splits degenerate levels, and in PBEsol unless another came close there, so a higher one may be the true one. Only the nearest neighbours are listed, so longer bonds may be left out. An element's sites are numbered in the order in which the structure lists them. HSE06 often makes so wide a gap too narrow, by a few tenths of an eV or, in the widest, by over 2 eV, so levels may lie further from one edge or both than is given, and one just inside the true gap may be missed. The edges' error also passes into the formation energies of charged states, and of those with a shallow or localised carrier."]}, "run_times": {"this_property": ["Our DFT code, r²SCAN single point (40 atoms, 24 k-points): 24 s on 4 vCPUs (Intel Xeon 6975P-C).", "Our DFT code, HSE06 single point with band energies (40 atoms, 16 k-points, bands at 4 k-points): 3.5 min on 16 vCPUs (AMD EPYC).", "Our DFT code, r²SCAN single point with band energies (40 atoms, 54 k-points, bands at 4 k-points): 43 s on 4 vCPUs (AMD EPYC 7R13).", "Our DFT code, r²SCAN DFPT Γ-point phonons, permittivity and Born charges with their ground state (40 atoms, 24 k-points, further k-points of its own for the field's response): 2.1 min on 16 vCPUs (AMD EPYC).", "pydefect, finite-size charge corrections, 63 runs: 1 to 4 s each on 4 vCPUs, summing to 2.4 min.", "Its runs, timed or not, include those on the perfect crystal, and any on an element, but not those behind its hull of competing phases."]}}